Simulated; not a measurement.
{"formula": "HfTi2N3", "space_group": "Immm", "property": "optical response and colour of a metal", "method": {"name": "r²SCAN", "program": "dft", "known_error": "In our tests on 21 metals, its reflectance near 633 nm missed the measured one by 4 percentage points in the median, but by 19 to 28 in copper, TiN and AuAl₂, and in an earlier test by 38 in VN."}, "notes": ["The spectrum is that of independent particles, without local fields or spin–orbit coupling. The free electrons' damping isn't calculated, but taken as 0.1 eV. The transitions between bands are smeared by 0.1 eV, and their lifetimes, which would smooth peaks and dips, are left out.", "A reflectance is a flat surface's at normal incidence, and the colour is that of its mirror reflection in daylight. They and ε are means over polarisations. The film is free-standing and has that mean ε, and the sunlight is AM1.5G. The sphere is far smaller than the wavelength, and a value for a range is a mean over photon energy. The dip is the lowest clear local minimum from 390 to 750 nm, and its place is only rough.", "The lowest plasmon is taken as the first energy at which ε₁ rises through zero with an ε₂ under 2, or under 5 if that zero is sharp. The strongest peak of energy loss can lie far higher."], "structure": {"cell": {"a": 3.077, "b": 4.347, "c": 9.227}, "sites": [["Hf", "2a", 0, 0, 0], ["Ti", "4i", 0, 0, 0.3289], ["N", "2d", 0.5, 0, 0.5], ["N", "4j", 0.5, 0, 0.1704]], "relaxed_in": "r²SCAN", "starting_structure": "a calculated one from the Alexandria database"}, "values": {"unscreened_plasma_energy_of_free_electrons_eV": 6.98, "least_unscreened_plasma_energy_over_polarisations_eV": 6.13, "polarisation_of_plasmon_and_onset": "along b", "lowest_plasmon_eV": 2.78, "interband_onset_eV": null, "width_of_clear_window_above_plasmon_eV": 0.0, "reflectance_percent": {"450 nm": 24, "550 nm": 75, "633 nm": 85, "650 nm": 87}, "permittivity_at_633_nm": {"ε1": -9.8, "ε2": 2.8}, "dip_in_reflectance": {"wavelength_nm": 420, "reflectance_percent": 13}, "interband_ε2": {"0.5 eV": 25, "0.75 eV": 46, "1 eV": 14, "1.25 eV": 7.2, "1.5 eV": 4.1, "2 eV": 2.1, "3 eV": 2.3, "5 eV": 5.5}, "plasmonic_quality_−ε1/ε2_at_633_nm": 3.5, "colour_CIELAB": {"L*": 89, "a*": -6, "b*": 47, "C*": 48}, "sunlight_absorbed_by_an_opaque_piece_percent": 24, "daylight_through_a_10_nm_film_percent": 69, "width_of_hyperbolic_range_eV": 0.0, "absorption_of_a_small_sphere_in_water_um2_per_um3": {"400 to 700 nm": 47, "700 to 1350 nm": 1.8}, "mean_interband_ε2_from_800_to_2500_nm": 21}, "ground_state": {"method": "r²SCAN", "program": "dft", "energy_above_hull_meV_per_atom": 32, "magnetic_order": "none"}, "notes_on_the_results": {"notes": ["The free electrons' plasma energy is 6.98 eV (6.9 along a, 7.8 along b and 6.1 along c). The plasmon is given for light polarised along b, where the crystal conducts best. With the transitions between bands, the lowest plasmon lies at 2.78 eV, where that polarisation's ε₁ rises through zero and ε₂, with the free electrons' part, is 1.5. By axis, the lowest plasmons are: 2.80 eV along a, 2.78 eV along b and none under 8 eV (a zero at 2.76 eV is too damped) along c.", "Up to 8 eV, the mean ε₂ of the transitions between bands has local peaks of 61 at 0.7 eV and 8.4 at 6.0 eV. For light polarised along b, the ε₂ of the transitions between bands is already over 1 at 0.3 eV, the lowest energy that is looked at, so no onset is given. But it falls under 1 higher up. Counting only energies below 5 eV, it stays there longest from 1.55 eV, and that stretch ends at 1.91 eV. It is over 1 at the plasmon, so no clear window, in which it would stay under 1, opens there.", "At 633 nm, depending on the polarisation, it reflects 86% along a, 89% along b and 81% along c, a contrast of 9 points by the unrounded values.", "Between 0.5 and 5 eV, a small sphere of it in water absorbs with its most prominent peak at 2.42 eV, where its cross-section for each volume is 126 μm² per μm³ and ε is −3.2 + 1.5i for the polarisation that absorbs most. The sphere's plasmon needs ε₁ near −3.5 and a small ε₂."]}, "run_times": {"this_property": ["r²SCAN single point with independent-particle optics (6 atoms, 960 k-points, 37 empty bands): 16 min on 4 vCPUs (AMD EPYC)."]}}